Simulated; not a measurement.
{"formula": "Ca6Au2Ga", "space_group": "Fmmm", "property": "Bader charges", "method": {"name": "r²SCAN, with Bader's analysis of the density", "program": "our DFT code", "known_error": "In our tests on over 100 crystals, our DFT code's and VASP's mean charges of an element differed by 0.01 e in the median, and by about 0.3 e at most, in perchlorates, where our DFT code's match a calculation with all the electrons."}, "notes": ["A Bader charge is not an oxidation state: in a salt it's usually smaller, and in an alloy it also counts how the atoms share the space.", "Our own script averages the atoms' charges, and gives any maximum of the density on a bond between two like atoms of a non-metal or metalloid to those atoms.", "Electrons between the atoms, as in an electride, count as an atom's unless the density has a maximum there.", "The values leave out spin–orbit coupling."], "structure": {"cell": {"a": 5.192, "b": 13.251, "c": 15.605}, "sites": [["Ca", "8h", 0, 0.3667, 0], ["Ca", "16m", 0, 0.129, 0.1693], ["Au", "8i", 0, 0, 0.3397], ["Ga", "4a", 0, 0, 0]], "relaxed_in": "r²SCAN", "starting_structure": "a calculated one from the Alexandria database"}, "values": {"mean_charges_e": {"Ca": 1.2, "Au": -2.52, "Ga": -2.14}, "mean_basin_volumes_Å3": {"Ca": 19.0, "Au": 53.0, "Ga": 48.0}}, "ground_state": {"method": "r²SCAN", "program": "our DFT code", "energy_above_hull_meV_per_atom": 54, "magnetic_order": "none"}, "run_times": {"this_property": ["Our DFT code, r²SCAN single point with Bader charges (9 atoms, 320 k-points): 36 s on 4 vCPUs (Intel Xeon)."]}}